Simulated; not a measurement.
{"formula": "Cs2K2ZnBi2", "space_group": "R-3m", "property": "band gap", "method": {"name": "HSE06, without phonons or spin–orbit coupling, but for the values that name the coupling", "program": "dft", "known_error": "In our tests on 56 compounds of Tl, Pb or Bi, HSE06 without spin–orbit coupling missed the measured gap by 0.5 eV on average, and was usually too wide."}, "notes": ["The change that spin–orbit coupling makes to the gap is from HSE06 made self-consistent with it.", "In our tests on 16 gaps under 4 eV, HSE06 with the coupling was 0.2 eV narrower than measured on average, and it can be 1 eV narrower in an ionic crystal.", "Coordinates of k are in the reciprocal axes of the conventional cell."], "values": {"band_gap_eV": 1.13, "gap_type": "indirect", "valence_top_at": "zone-boundary point k = (0, 0.5, 1)", "conduction_bottom_at": "Γ", "least_direct_gap_eV": 1.3, "least_direct_gap_at": "Γ", "band_gap_with_spin_orbit_eV": 0.82, "gap_type_with_spin_orbit": "indirect, but nearly direct", "least_direct_gap_with_spin_orbit_eV": 0.84}, "structure": {"cell": {"a": 6.341, "c": 28.918}, "sites": [["Cs", "6c", 0, 0, 0.3709], ["K", "6c", 0, 0, 0.2091], ["Zn", "3a", 0, 0, 0], ["Bi", "6c", 0, 0, 0.0882]], "relaxed_in": "r²SCAN+rVV10", "starting_structure": "a calculated one from the Open Quantum Materials Database"}, "ground_state": {"method": "r²SCAN+rVV10", "program": "dft", "energy_above_hull_meV_per_atom": 20, "band_gap_eV": 0.92, "band_gap_with_spin_orbit_eV": 0.68, "magnetic_order": "none"}, "notes_on_the_results": {"notes": ["The coupling changes the ground state's gap by at most a third, and on average narrows its direct gaps by under a third of the least one, so the bands are taken not to be inverted by it."]}, "run_times": {"this_property": ["HSE06 single point with band energies, 3 runs (7 atoms): from 18 s (25 k-points, bands at 3 k-points) to 27 s (36 k-points, bands at 2 k-points) on 16 vCPUs (Intel Xeon), summing to 69 s.", "HSE06+SOC single point with band energies (7 atoms, 36 k-points, bands at 1 k-point): 3.2 min on 16 vCPUs (Intel Xeon).", "Together these used 70 vCPU-minutes."]}}